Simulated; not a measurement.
{"formula": "ZrMnRh2", "space_group": "Fm-3m", "property": "plasma frequency and Fermi velocity", "method": {"name": "r²SCAN", "program": "The DFT code and BoltzTraP2 26.3.1", "known_error": "In our tests on 28 metals, its plasma frequencies missed the measured ones by 13% in the median and were mostly too high, most of all in the magnets Fe and FeSn, at 1.7 and 2.6 times the measured."}, "notes": ["BoltzTraP2 interpolated the bands from 286 irreducible k-points. The sums over the Fermi surface are at 300 K, without spin–orbit coupling. The plasma frequency is Drude's, unscreened. All electrons are taken to have one mean free path λ, which isn't calculated. Correlations that make electrons heavier are left out.", "These are the figures of the magnetic order that is given, and can change much with that order.", "The remaining notes are on the crystal's structure and ground state.", "r²SCAN can give a metal moments that are too large, or that the real one lacks, and can choose the wrong order."], "structure": {"cell": {"a": 6.335}, "sites": [["Zr", "4a", 0, 0, 0], ["Mn", "4b", 0.5, 0.5, 0.5], ["Rh", "8c", 0.25, 0.25, 0.25]], "relaxed_in": "r²SCAN", "starting_structure": "a calculated one from the Open Quantum Materials Database"}, "values": {"plasma_frequency_eV": 3.6, "rms_fermi_velocity_1e5_m_per_s": 5.12, "resistivity_times_mean_free_path_1e-16_ohm_m2": 21.4, "spin_polarisation_of_current_percent": 46}, "ground_state": {"method": "r²SCAN", "program": "dft", "energy_above_hull_meV_per_atom": 0, "magnetic_order": "ferromagnetic"}, "notes_on_the_results": {"notes": ["The mean plasma frequency is 3.08 eV for the majority spin and 1.88 eV for the minority spin, which add in squares. In these sums the two spins have 0.16 and 0.14 states per eV and atom, with root-mean-square velocities of 5.92 and 3.96 × 10⁵ m/s. With one relaxation time, the current's spin polarisation is 46%, in favour of the majority spin."]}, "run_times": {"this_property": ["r²SCAN single point with band energies, 3 runs (4 atoms, 15×15×15 k-mesh, spin-polarised): from 13 s (bands at 56 k-points) to 16 s (bands at 286 k-points) on 4 vCPUs (AMD EPYC), summing to 44 s.", "r²SCAN single point with band energies, 2 runs (4 atoms, 15×15×15 k-mesh, bands at 320 k-points, spin-polarised): 10 to 11 s each on 16 vCPUs (AMD EPYC).", "BoltzTraP2, band interpolation and Boltzmann transport, 3 runs (4 atoms, 7 bands): from 16 s (56 irreducible k-points) to 17 s (286 irreducible k-points) on 4 vCPUs (AMD EPYC), summing to 50 s.", "Together these used 12 vCPU-minutes."]}}